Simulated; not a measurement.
{"formula": "Ca2Mg3Ag2", "space_group": "C2/m", "property": "plasma frequency and Fermi velocity", "method": {"name": "r²SCAN", "program": "The DFT code and BoltzTraP2 26.3.1", "known_error": "In our tests on 28 metals, its plasma frequencies missed the measured ones by 13% in the median and were mostly too high, most of all in the magnets Fe and FeSn, at 1.7 and 2.6 times the measured."}, "notes": ["BoltzTraP2 interpolated the bands from 2360 irreducible k-points. The sums over the Fermi surface are at 300 K, without spin–orbit coupling. The plasma frequency is Drude's, unscreened. All electrons are taken to have one mean free path λ, which isn't calculated. Correlations that make electrons heavier are left out."], "values": {"plasma_frequency_eV": 4.98, "rms_fermi_velocity_1e5_m_per_s": 7.18, "resistivity_times_mean_free_path_1e-16_ohm_m2": 15.2, "lowest_plasma_frequency_eV": 4.08, "highest_plasma_frequency_eV": 5.84, "resistivity_times_mean_free_path_along_best_axis_1e-16_ohm_m2": 11.8, "resistivity_times_mean_free_path_along_worst_axis_1e-16_ohm_m2": 20.8}, "structure": {"cell": {"a": 10.815, "b": 4.512, "c": 7.769, "beta": 114}, "sites": [["Ca", "4i", 0.3587, 0, 0.2182], ["Mg", "2a", 0, 0, 0], ["Mg", "4i", 0.1358, 0, 0.4391], ["Ag", "4i", 0.3589, 0, 0.7967]], "relaxed_in": "r²SCAN", "starting_structure": "a calculated one from the Alexandria database"}, "ground_state": {"method": "r²SCAN", "program": "dft", "energy_above_hull_meV_per_atom": 3, "magnetic_order": "none"}, "notes_on_the_results": {"notes": ["The plasma frequency is 5.84 eV along b, 4.88 at 19° from [101] and 4.08 along [10−1], with a root mean square of 4.98. On their own k-mesh, these sums have 0.46 states per eV and atom at the Fermi level.", "The resistivity times λ is 11.8 × 10⁻¹⁶ Ω m² along b, 15.6 at 13° from [101] and 20.8 at 7° from [10−1], with a harmonic mean of 15.2."]}, "run_times": {"this_property": ["r²SCAN single point with band energies, 8 runs (7 atoms, 288 k-points): from 10 s (bands at 128 k-points) to 24 s (bands at 1,180 k-points) on 16 vCPUs, summing to 1.9 min.", "BoltzTraP2, band interpolation and Boltzmann transport, 4 runs (7 atoms, 6 bands): from 12 s (128 irreducible k-points) to 41 s (2,360 irreducible k-points) on 4 vCPUs (AMD EPYC), summing to 81 s.", "Together these used 36 vCPU-minutes."]}}